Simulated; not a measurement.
{"formula": "Na2MoO4", "space_group": "Fddd", "property": "refractive index and optical absorption", "method": {"name": "r²SCAN by independent particles, moved to HSE06's gap, without excitons, local fields, phonons or spin–orbit coupling", "program": "dft", "known_error": "In our tests on 54 crystals with direct gaps over 1.2 eV, it missed the refractive index measured below the gap by 3% on average, while Abbe numbers were about a quarter too high, and absorption near the edge was often only half the measured."}, "notes": ["The onsets share the error of HSE06's gap. In our tests on 35 oxides of early transition metals to which it gave over 4 eV, HSE06's gap was always wider than the measured one, mostly an edge of absorption, by 1.0 eV on average.", "The remaining notes are on the crystal's structure and ground state.", "A real form can lie above another if it is made at high pressure or temperature. DFT can also misrank two forms, as r²SCAN puts rutile above anatase, and hcp Co above bcc.", "In a wide-gap oxide of Ti, V, Nb, Ta, Mo or W, the gap in r²SCAN is typically 0 to 15% below the measured edge of absorption, by our tests."], "values": {"refractive_index_at_long_wavelengths": 1.78, "electronic_permittivity": 3.18, "refractive_index_at_589_nm": 1.82, "refractive_index_at_589_nm_by_polarisation": {"along a": 1.8, "along b": 1.86, "along c": 1.79}, "birefringence_at_long_wavelengths": 0.069, "birefringence_at_589_nm": 0.074, "abbe_number": 33, "onset_of_direct_absorption_at_1_per_μm_eV": 5.93, "onset_above_band_gap_eV": 0.27, "onset_of_direct_absorption_at_10_per_μm_eV": 6.09, "direct_absorption_at_589_nm_per_μm": 0, "efficiency_of_an_ideal_solar_cell_0.5_μm_thick_by_direct_absorption_percent": 0.0}, "measured": ["Measured on Na2MoO4 (Fd-3m): refractive index 1.714 (powder, at 589 nm, grain immersion).", "Measured on Na2MoO4 (Fd-3m): refractive index 1.714."], "structure": {"origin_choice": 2, "cell": {"a": 6.388, "b": 10.332, "c": 12.662}, "sites": [["Na", "16f", 0.125, 0.444, 0.125], ["Mo", "8a", 0.125, 0.125, 0.125], ["O", "32h", 0.0322, 0.2708, 0.4524]], "relaxed_in": "r²SCAN", "starting_structure": "a calculated one from the Materials Project"}, "ground_state": {"method": "r²SCAN", "program": "dft", "energy_above_hull_meV_per_atom": 37, "magnetic_order": "none"}, "notes_on_the_results": {"notes": ["Every transition is moved up by 1.10 eV, which makes the least direct gap 5.69 eV, as in HSE06. The band gap in HSE06 is 5.66 eV, and without phonons nothing is absorbed between the two.", "The transition across r²SCAN's least direct gap, at Γ, is forbidden or nearly so: its Kane energy 2|p|²/m is under 0.01 eV. The first transition at that point whose mean Kane energy is 1 eV or more lies 0.27 eV higher.", "Some polarisation reaches 1 per μm at 5.92 eV, and at 6.06 eV all of them do, a spread of 0.14 eV. By axis, it is first reached at 5.93 eV along a, 5.92 eV along b and 6.06 eV along c.", "Up to 13 eV, the mean ε₂, smoothed by 0.1 eV, has peaks of 7.5 at 6.5 eV, 6.6 at 9.2 eV and 3.7 at 11.2 eV.", "The remaining notes are on the crystal's structure and ground state.", "The crystal lies 37 meV per atom above another structure of this formula, a measured one (COD 2240655) in space group Fd-3m."]}, "run_times": {"this_property": ["HSE06 single point with band energies (14 atoms, 3×3×3 k-mesh, bands at 6 k-points): 26 s on 16 vCPUs (AMD EPYC).", "r²SCAN single point with independent-particle optics (14 atoms, 105 k-points, 111 bands, k·p interpolation between the k-points): 61 s on 4 vCPUs (AMD EPYC).", "r²SCAN single point with independent-particle optics (14 atoms, 105 k-points, 1 k-point for the optics, 38 empty bands): 14 s on 4 vCPUs (AMD EPYC).", "Together these used 12 vCPU-minutes."]}}